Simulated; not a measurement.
{"material": "amorphous SiO₂/largely crystalline HfO₂ with an oxide layer of 50% Dy and 50% V", "family": "dipole layers between amorphous silica and largely crystalline hafnia", "design": {"dopant": "Dy", "codopant": "V", "share": 50}, "added_cations_1e14_per_cm2": {"Dy": 3.63, "V": 3.63}, "method": "Learned potentials made this structure. NEP89 quenched the two films, and PET-MAD relaxed them, and then, with every mass set to 25 u, melted the middle of the stack at 5000 K, held it at 3200 K for 4.5 ps, cooled it to 1400 K in 9 ps and then to 100 K, and relaxed it. r²SCAN in our DFT code at 500 eV (PAW, Γ point, dipole correction) then relaxed it for up to 12 steps, towards 0.12 eV/Å. Atoms tagged 0 stayed where the potentials put them, and those tagged 2 moved as one body. The undoped stacks' and crystalline oxides' values were calculated beforehand in our DFT code, with the same PAW files. A threshold shift is the vacuum step of a blank, which is the same stack with a layer of HfO₂, less this stack's. The learned potential is poor for open 4f shells, so it melted Y in place of Dy, and only the DFT relaxation tells the two apart. There Dy is trivalent, with its 4f electrons held in the core, so their levels are left out of the gap.", "check_against_measurements": "This method missed its check: for six elements, differences between mean shifts were 0.32 V off, where 0.25 was allowed and predicting no change gives 0.44. That supports a large change's direction, and not its size. The other quantities are unchecked. Measured with Dy alone, in other stacks: about −0.25 V from a 1 nm cap, of which an unknown share reached the interface (Van Elshocht et al., Journal of Vacuum Science and Technology B 27, 209, 2009). No measured shift was compared for V.", "limits": "There is no silicon channel, gate metal or fixed charge, and the layer was put at the interface by hand. The potentials have no explicit long-range electrostatics. PET-MAD's energies favour large dipoles more than r²SCAN's do, so it probably exaggerates differences between layers. The slab's free faces can set its gap. The melt's height is fixed by an assumed volume for each oxide, which the added thickness mostly repeats.", "note": "This is one small glass. Its step scatters from glass to glass by 0.6 to 1.2 V, depending on the layer, so only the mean of many is a prediction. A state's shares are as our DFT code divides it among the atoms, and another division would give other shares.", "caution": "Some of these results are doubtful; see the notes after them.", "zero_of_the_shifts": "The blank only adds HfO₂ to HfO₂, which should shift nothing, yet its vacuum step lies 0.26 ± 0.05 V from that of the stack with no layer, for an unknown cause. So the zero of these shifts is unsure by about that much, and those from the blank were mostly more negative than the measured ones.", "threshold_shift_of_all_cells_V": {"mean": -0.297, "standard_error": 0.083, "cells": 126, "mean_from_the_stack_with_no_layer": -0.037}, "r2SCAN": {"vacuum_step_hafnia_less_silica_eV": -1.72, "slab_gap_eV": 2.686, "highest_filled_state_shares": {"Si": 0.02, "O": 0.94, "Hf": 0.0, "V": 0.01, "Dy": 0.03}, "lowest_empty_state_shares": {"Si": 0.0, "O": 0.29, "Hf": 0.02, "V": 0.68, "Dy": 0.01}, "threshold_shift_V": 0.103, "largest_force_left_eV_per_angstrom": 0.088, "dopants": {"Dy": {"effective_coordination_number": 4.94, "oxygen_bond_angstrom": 2.256, "share_of_its_oxygens_on_Si": 0.25, "share_of_its_oxygens_on_Hf": 0.6}, "V": {"effective_coordination_number": 3.82, "oxygen_bond_angstrom": 1.714, "share_of_its_oxygens_on_Si": 0.12, "share_of_its_oxygens_on_Hf": 0.69}}, "Si_O_Si_bridges": 45, "oxygens_on_one_Si": 6, "O_O_bonds": 0}, "structure_from_the_learned_potentials": {"cell_angstrom": [10.5, 10.5, 29.0], "elements": "Si O Si O O O O O O Si O O O O Si Si O Si O Si O O O O Si O Si Si O O Si O O Si Si Si O O O Si O Si O O O Si Si Si Si O O O O O O O O O O O Si Si O O Si O O Si O O O O Hf O O O O O O O O O O O Hf Hf Hf O Hf O O O O O Hf Hf O O Hf O Hf O O O Hf O O O O Hf Hf O O Hf O O O O Hf Hf O O Hf Hf O O Hf O O Hf O O O Hf Hf O O O Hf O Hf O Hf O V V O O O O O V V O O O O O O Dy O O O Dy Dy O Dy O", "tags": "111010101100101011100001100001100000100110101101111001101110001000011100111121222112111212221112212122221211222122212111211211122111122112212222111111111111111111111111", "positions_angstrom": [[6.9, 8.934, 10.884], [10.311, 0.928, 10.212], [3.28, 9.221, 11.929], [9.895, 1.526, 6.172], [6.166, 1.994, 12.122], [2.95, 8.216, 5.449], [1.97, 9.056, 12.874], [3.954, 6.67, 8.874], [8.658, 1.077, 12.337], [10.081, 0.526, 11.786], [7.539, 0.433, 5.403], [5.524, 9.154, 5.374], [3.76, 4.35, 15.221], [8.316, 4.594, 7.815], [0.543, 8.323, 12.731], [4.426, 3.384, 8.697], [2.998, 2.672, 13.036], [7.2, 4.507, 9.024], [1.985, 2.251, 10.524], [0.412, 2.685, 6.714], [1.203, 8.597, 7.361], [1.874, 0.763, 8.339], [1.94, 2.366, 6.298], [7.177, 5.881, 9.897], [8.091, 6.14, 11.224], [10.326, 4.081, 6.149], [7.068, 9.426, 5.844], [8.041, 10.284, 8.444], [0.317, 2.795, 8.343], [5.692, 8.433, 9.945], [2.332, 1.606, 11.992], [9.375, 7.399, 7.395], [2.1, 6.208, 6.944], [9.219, 7.242, 5.777], [4.06, 9.236, 6.104], [2.875, 1.327, 7.149], [0.857, 1.173, 12.577], [3.12, 4.274, 8.369], [8.546, 5.795, 5.452], [7.096, 0.84, 12.712], [7.772, 7.717, 11.485], [1.636, 7.568, 6.171], [1.002, 7.038, 11.811], [5.764, 4.244, 8.344], [7.215, 3.447, 10.285], [5.847, 3.329, 11.259], [8.265, 1.59, 6.28], [4.276, 8.243, 9.172], [0.396, 6.635, 10.388], [4.621, 2.948, 10.238], [7.728, 10.006, 9.98], [0.289, 7.352, 5.244], [3.415, 0.221, 6.105], [9.574, 5.773, 10.669], [3.216, 8.779, 10.323], [9.588, 9.929, 8.108], [7.999, 5.392, 12.682], [6.556, 9.848, 12.198], [10.078, 9.425, 12.0], [7.849, 1.303, 7.859], [10.303, 8.498, 8.158], [2.657, 5.803, 8.418], [1.46, 5.852, 9.494], [7.112, 9.356, 7.476], [8.732, 4.411, 6.271], [4.313, 8.902, 7.655], [8.168, 8.371, 5.243], [0.976, 1.691, 9.363], [3.392, 0.364, 11.891], [10.495, 8.023, 9.662], [4.19, 2.051, 7.795], [7.878, 3.098, 5.778], [2.76, 2.39, 19.56], [9.644, 3.748, 18.004], [0.941, 6.152, 20.032], [2.658, 6.546, 17.809], [0.866, 4.449, 23.756], [4.271, 6.402, 20.062], [4.368, 4.449, 23.756], [0.867, 9.698, 23.757], [9.619, 2.04, 21.747], [7.898, 6.15, 20.124], [8.249, 7.966, 16.19], [7.867, 9.697, 23.756], [6.627, 1.847, 15.994], [2.521, 7.494, 19.669], [6.191, 2.189, 19.666], [4.369, 9.698, 23.756], [1.008, 10.27, 18.307], [6.118, 10.015, 21.937], [6.116, 2.042, 21.747], [9.619, 10.014, 21.936], [7.95, 1.013, 20.073], [8.343, 5.248, 15.779], [0.865, 4.838, 18.378], [2.617, 8.547, 23.327], [4.364, 7.257, 23.694], [10.344, 7.748, 14.016], [9.618, 3.298, 23.329], [6.66, 10.04, 16.619], [4.368, 5.882, 22.226], [7.87, 4.448, 23.757], [7.87, 7.256, 23.697], [4.369, 2.008, 23.703], [9.647, 2.223, 19.524], [2.617, 4.767, 21.938], [4.381, 0.888, 20.079], [0.612, 8.642, 19.564], [9.618, 4.762, 21.934], [6.118, 3.297, 23.33], [9.618, 8.547, 23.328], [1.172, 8.592, 16.564], [0.868, 7.256, 23.701], [4.369, 0.636, 22.231], [2.612, 7.293, 21.743], [6.348, 3.718, 17.023], [0.868, 2.007, 23.702], [4.441, 1.742, 15.388], [9.529, 7.428, 19.658], [4.463, 10.32, 18.081], [2.62, 2.045, 21.748], [2.525, 3.788, 18.047], [7.782, 4.832, 17.872], [2.618, 3.299, 23.331], [9.532, 9.873, 17.517], [0.846, 3.393, 19.881], [10.338, 2.888, 16.153], [6.119, 4.765, 21.938], [6.119, 7.291, 21.745], [6.13, 7.269, 19.641], [8.52, 2.02, 16.232], [0.152, 1.57, 17.765], [5.282, 8.926, 19.155], [7.869, 0.632, 22.229], [0.867, 5.884, 22.227], [6.9, 3.39, 14.441], [2.73, 0.998, 18.075], [7.868, 2.006, 23.699], [0.869, 0.635, 22.23], [2.802, 7.023, 15.151], [7.87, 5.882, 22.227], [9.621, 7.29, 21.745], [6.118, 8.548, 23.326], [2.619, 10.019, 21.939], [8.033, 9.174, 17.286], [2.734, 7.936, 16.505], [6.178, 6.095, 18.036], [2.791, 9.09, 18.529], [7.714, 3.492, 19.43], [0.783, 0.789, 20.073], [4.059, 9.134, 16.278], [3.229, 2.762, 14.807], [8.161, 4.438, 14.21], [5.377, 4.598, 12.127], [5.759, 1.387, 17.881], [0.628, 4.807, 16.311], [1.717, 2.322, 15.449], [4.56, 3.446, 19.493], [9.586, 3.546, 14.225], [4.439, 5.987, 13.54], [9.683, 6.306, 18.043], [5.822, 6.946, 14.644], [7.879, 8.422, 18.931], [4.425, 4.733, 17.572], [10.143, 6.763, 15.819], [6.79, 0.615, 14.282], [5.693, 8.994, 14.551], [4.38, 8.347, 12.755]]}, "structure_after_r2SCAN": {"cell_angstrom": [10.5, 10.5, 29.0], "elements": "Si O Si O O O O O O Si O O O O Si Si O Si O Si O O O O Si O Si Si O O Si O O Si Si Si O O O Si O Si O O O Si Si Si Si O O O O O O O O O O O Si Si O O Si O O Si O O O O Hf O O O O O O O O O O O Hf Hf Hf O Hf O O O O O Hf Hf O O Hf O Hf O O O Hf O O O O Hf Hf O O Hf O O O O Hf Hf O O Hf Hf O O Hf O O Hf O O O Hf Hf O O O Hf O Hf O Hf O V V O O O O O V V O O O O O O Dy O O O Dy Dy O Dy O", "tags": "111010101100101011100001100001100000100110101101111001101110001000011100111121222112111212221112212122221211222122212111211211122111122112212222111111111111111111111111", "positions_angstrom": [[6.912, 8.968, 10.856], [10.323, 0.994, 10.179], [3.346, 9.26, 11.901], [9.895, 1.526, 6.172], [6.204, 1.997, 12.07], [2.95, 8.216, 5.449], [2.03, 9.093, 12.836], [3.954, 6.67, 8.874], [8.725, 1.121, 12.312], [10.144, 0.592, 11.742], [7.539, 0.433, 5.403], [5.524, 9.154, 5.374], [3.843, 4.456, 15.077], [8.316, 4.594, 7.815], [0.597, 8.396, 12.621], [4.426, 3.384, 8.697], [3.09, 2.735, 12.925], [7.202, 4.517, 9.005], [2.032, 2.292, 10.471], [0.412, 2.685, 6.714], [1.203, 8.597, 7.361], [1.874, 0.763, 8.339], [1.94, 2.366, 6.298], [7.186, 5.92, 9.832], [8.109, 6.189, 11.138], [10.326, 4.081, 6.149], [7.068, 9.426, 5.844], [8.041, 10.284, 8.444], [0.317, 2.795, 8.343], [5.706, 8.447, 9.93], [2.396, 1.646, 11.925], [9.375, 7.399, 7.395], [2.1, 6.208, 6.944], [9.219, 7.242, 5.777], [4.06, 9.236, 6.104], [2.875, 1.327, 7.149], [0.93, 1.22, 12.533], [3.12, 4.274, 8.369], [8.546, 5.795, 5.452], [7.165, 0.874, 12.659], [7.819, 7.762, 11.411], [1.636, 7.568, 6.171], [1.054, 7.071, 11.768], [5.764, 4.244, 8.344], [7.246, 3.478, 10.273], [5.875, 3.34, 11.227], [8.265, 1.59, 6.28], [4.287, 8.243, 9.16], [0.418, 6.634, 10.369], [4.647, 2.93, 10.225], [7.72, 10.06, 9.979], [0.289, 7.352, 5.244], [3.415, 0.221, 6.105], [9.594, 5.778, 10.645], [3.236, 8.788, 10.309], [9.588, 9.929, 8.108], [7.979, 5.48, 12.602], [6.618, 9.864, 12.196], [10.168, 9.491, 11.861], [7.849, 1.303, 7.859], [10.303, 8.498, 8.158], [2.657, 5.803, 8.418], [1.471, 5.826, 9.496], [7.112, 9.356, 7.476], [8.732, 4.411, 6.271], [4.313, 8.902, 7.655], [8.168, 8.371, 5.243], [1.0, 1.719, 9.344], [3.448, 0.399, 11.832], [10.506, 8.015, 9.652], [4.19, 2.051, 7.795], [7.878, 3.098, 5.778], [2.867, 2.564, 19.32], [9.755, 3.94, 17.791], [1.065, 6.369, 19.803], [2.734, 6.717, 17.59], [0.998, 4.679, 23.514], [4.392, 6.595, 19.819], [4.499, 4.68, 23.514], [0.999, 9.928, 23.515], [9.751, 2.27, 21.505], [8.028, 6.352, 19.874], [8.286, 8.139, 15.96], [7.999, 9.927, 23.514], [6.723, 1.996, 15.838], [2.648, 7.696, 19.433], [6.302, 2.421, 19.43], [4.5, 9.928, 23.514], [1.124, 10.467, 18.068], [6.25, 10.245, 21.695], [6.248, 2.272, 21.505], [9.75, 10.245, 21.694], [8.078, 1.21, 19.836], [8.454, 5.382, 15.628], [0.999, 5.018, 18.162], [2.749, 8.778, 23.085], [4.496, 7.488, 23.452], [10.29, 7.877, 13.858], [9.75, 3.528, 23.087], [6.689, 10.158, 16.511], [4.5, 6.113, 21.984], [8.002, 4.678, 23.515], [8.002, 7.486, 23.455], [4.501, 2.238, 23.461], [9.752, 2.425, 19.304], [2.749, 4.997, 21.696], [4.497, 1.095, 19.844], [0.737, 8.854, 19.327], [9.75, 4.992, 21.692], [6.25, 3.528, 23.088], [9.75, 8.777, 23.086], [1.256, 8.75, 16.333], [1.0, 7.486, 23.459], [4.501, 0.866, 21.989], [2.744, 7.524, 21.501], [6.471, 3.88, 16.918], [1.0, 2.237, 23.46], [4.515, 1.841, 15.276], [9.666, 7.647, 19.43], [4.59, 10.487, 17.834], [2.751, 2.275, 21.506], [2.644, 3.962, 17.824], [7.9, 5.034, 17.725], [2.75, 3.53, 23.089], [9.643, 10.028, 17.278], [0.962, 3.6, 19.661], [10.414, 3.057, 15.953], [6.251, 4.995, 21.696], [6.25, 7.521, 21.503], [6.239, 7.465, 19.409], [8.605, 2.163, 16.091], [0.254, 1.75, 17.556], [5.377, 9.117, 18.958], [8.001, 0.863, 21.987], [0.999, 6.115, 21.985], [6.941, 3.503, 14.316], [2.855, 1.176, 17.83], [8.0, 2.236, 23.457], [1.001, 0.865, 21.988], [2.829, 7.129, 14.954], [8.002, 6.112, 21.985], [9.753, 7.52, 21.503], [6.25, 8.778, 23.084], [2.751, 10.249, 21.697], [8.128, 9.346, 17.079], [2.814, 8.086, 16.283], [6.293, 6.304, 17.808], [2.906, 9.266, 18.265], [7.864, 3.697, 19.277], [0.945, 0.998, 19.836], [4.18, 9.232, 16.048], [3.313, 2.859, 14.684], [8.212, 4.546, 14.09], [5.408, 4.622, 12.066], [5.871, 1.557, 17.693], [0.734, 4.964, 16.091], [1.786, 2.441, 15.286], [4.672, 3.655, 19.266], [9.637, 3.656, 14.032], [4.459, 6.042, 13.424], [9.806, 6.497, 17.841], [5.85, 6.903, 14.602], [7.991, 8.615, 18.715], [4.553, 4.927, 17.358], [10.229, 6.909, 15.658], [6.9, 0.682, 14.23], [5.882, 8.97, 14.472], [4.463, 8.4, 12.713]]}, "notes_on_the_results": {"known_limit": "Where our DFT code holds a lanthanide's 4f shell in the core, it uses pslibrary's PAW files with an added f projector. That projector was set by agreement with VASP, so a repeat in VASP isn't wholly independent. "}, "run_times": ["melt and quench of 2 cells with the learned potential PET-MAD, 64 runs (168 atoms): 2,543 to 5,725 s each on 4 vCPUs (AMD EPYC, Intel Xeon).", "r²SCAN relaxation in our DFT code, 128 runs (168 atoms): 115 to 1,198 s each on 16 vCPUs (AMD EPYC, Intel Xeon).", "HSE06 single point in our DFT code, 4 runs (168 atoms): 693 to 1,513 s each on 16 vCPUs (AMD EPYC, Intel Xeon)."]}